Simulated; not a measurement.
{"material": "amorphous Ge₃₄S₆₆", "family": "selector and phase-change alloys", "design": {"base": "S", "second": "Ge", "second_percent": 34, "third": null, "third_percent": 0, "fourth": null, "fourth_percent": 0}, "nominal_atomic_percent": {"Ge": 34.0, "S": 66.0}, "method": "One cell of this glass, which learned potentials quenched from the melt and DFT then relaxed. One cell's values scatter about the glass's. The melts were cooled under a load, which was chosen to bring six trial glasses near their measured densities. So fast a quench leaves more disorder than a real glass has, and the composition may really crystallise or unmix. VASP then calculated the cells in r²SCAN+rVV10 at one k-point, without spin. A cell counts as relaxed if no force is over 0.15 eV/Å. A learned potential proposes how the ions follow a strain or a field, and directions in which it slides are pinned. That can leave one cell's modulus a fifth too high. The moduli are Voigt's averages, an upper bound. Neighbours are counted within 0.4 Å of the sum of their covalent radii but not across four-membered rings, and their means are over the atoms. The mean bond length averages each kind of bond's median. The formation energy is from the elements' crystals and molecules, whose runs had their own cutoff and k-meshes, with no correction. The electrons' responses are plain r²SCAN's. The spectrum is of independent electrons on a finer mesh, with the empty bands raised by HSE06's shift. Tauc's line is fitted where α is 100,000 to 400,000 per cm. The index is at 1550 nm, from that spectrum alone. The index leaves out the defects' absorption, below the Tauc gap or under 0.25 eV in r²SCAN. A nearly gapless cell's index can be a fifth from the others'.", "check_against_measurements": {"summary": "Against measurements on chalcogenide films and glasses, this method's mean error, and its root-mean-square error in a change, were: density 3% low and 4% (32 cases, and 1 with no value); Young's modulus 14% low and 20% (32 cases); index 7% high and 11% (18 cases); dielectric constant κ 4% high and 24% (8 cases, and 2 with no value); Tauc gap 22% low and 29% (27 cases). Over amorphous materials of all sorts, they were 1% high and 2% for 50 bond lengths, and 1% high and 13% for 53 coordination numbers. Between like materials the Tauc gap did no better than predicting no change. There were too few cases to judge dielectric constant κ. No formation energy or thermal conductivity was compared.", "properties": {"density": {"bar": "met", "least_change_taken_as_resolved": "10%"}, "Young's modulus": {"bar": "missed, with an error in a change of 20%, against a bar of 13% and 44% for predicting no change", "least_change_taken_as_resolved": "22%"}, "refractive index": {"bar": "missed, with an error in a change of 11%, against a bar of 3.5% and 22% for predicting no change", "least_change_taken_as_resolved": "13%"}, "mean bond length": {"bar": "missed, with an error in a change of 2.7% among films, against a bar of 2% and 22% for predicting no change", "least_change_taken_as_resolved": "4%"}, "mean coordination number": {"bar": "missed, with an error in a change of 13% (15% among films), against a bar of 10% and 69% for predicting no change", "least_change_taken_as_resolved": "17%"}}, "failed": {"Tauc gap, between like materials": "an error in a change of 29%, against a bar of 9% and 24% for predicting no change"}}, "atoms_in_the_cell": {"Ge": 34, "S": 66}, "density_g_per_cm3": 2.88, "youngs_modulus_gpa": 20.233, "mean_coordination": 2.64, "mean_bond_length_angstrom": 2.238, "formation_energy_ev_per_atom": -0.272, "static_dielectric_constant": 7.757, "refractive_index": 2.186, "tauc_gap_ev": 2.371, "bulk_modulus_gpa": 13.797, "shear_modulus_gpa": 8.057, "electronic_dielectric_constant": 4.794, "hse06_gap_between_levels_at_gamma_ev": 1.996, "failures": [], "structure_from_the_learned_potential": {"cubic_cell_side_angstrom": 13.773, "positions_angstrom": {"Ge": [[6.78, 4.763, 0.309], [3.223, 3.475, 6.494], [3.42, 8.998, 7.287], [6.617, 13.598, 10.141], [5.708, 6.129, 11.776], [12.011, 0.183, 1.265], [5.318, 1.674, 1.139], [13.678, 9.871, 0.934], [1.923, 11.636, 12.719], [12.67, 6.914, 13.043], [3.79, 8.909, 10.771], [7.576, 7.007, 9.017], [11.282, 9.228, 1.207], [2.433, 3.237, 3.098], [3.481, 5.849, 9.058], [4.23, 0.242, 11.811], [8.084, 13.217, 6.961], [9.942, 12.625, 9.779], [12.292, 4.368, 11.501], [12.303, 1.128, 6.396], [6.823, 0.415, 3.902], [10.282, 5.424, 9.021], [12.124, 4.519, 5.965], [0.908, 9.642, 5.013], [11.769, 7.668, 4.38], [9.48, 2.023, 5.125], [6.805, 6.856, 3.379], [5.176, 1.874, 5.084], [3.86, 8.673, 3.769], [0.197, 2.23, 1.502], [1.922, 10.884, 2.153], [12.755, 1.225, 9.641], [8.315, 8.031, 5.619], [10.066, 9.501, 8.49]], "S": [[10.305, 3.912, 10.675], [12.527, 9.759, 4.534], [4.658, 6.745, 3.0], [12.281, 5.441, 8.0], [13.764, 2.812, 10.853], [0.585, 7.695, 0.461], [13.589, 0.908, 13.556], [11.901, 2.243, 2.26], [2.391, 12.63, 0.876], [5.203, 4.849, 10.035], [10.058, 12.37, 7.524], [13.607, 10.926, 12.699], [12.119, 4.813, 13.68], [1.517, 1.254, 3.081], [11.947, 13.167, 10.669], [3.977, 10.276, 9.032], [13.648, 13.251, 7.021], [9.858, 11.847, 13.565], [8.111, 1.671, 6.884], [9.799, 7.441, 9.932], [5.888, 12.525, 11.98], [7.794, 5.601, 12.294], [5.722, 13.468, 2.104], [1.674, 11.581, 4.278], [7.099, 2.537, 0.148], [11.219, 1.903, 8.188], [4.705, 5.462, 13.662], [4.637, 9.751, 5.583], [6.403, 12.487, 8.208], [9.54, 10.642, 1.443], [1.775, 7.942, 3.903], [9.26, 10.654, 10.439], [1.205, 9.303, 7.187], [8.67, 0.591, 10.4], [2.31, 13.126, 11.113], [7.716, 8.906, 3.637], [3.368, 9.916, 12.683], [3.623, 1.624, 13.501], [2.376, 4.652, 4.801], [7.189, 6.143, 5.426], [13.544, 2.829, 5.69], [7.916, 5.408, 2.105], [10.105, 4.147, 5.074], [13.109, 6.352, 10.906], [1.368, 4.15, 1.384], [4.277, 6.936, 7.302], [5.844, 8.298, 11.4], [7.538, 12.376, 4.935], [0.805, 0.634, 8.441], [13.18, 5.976, 4.624], [10.406, 7.487, 6.107], [4.031, 10.061, 2.09], [2.195, 4.125, 8.359], [9.931, 0.009, 0.404], [2.383, 7.186, 10.461], [4.744, 3.091, 2.884], [8.274, 1.948, 3.256], [8.424, 5.045, 7.979], [5.089, 1.451, 10.156], [10.965, 8.335, 12.953], [10.842, 7.386, 2.404], [5.458, 3.649, 6.391], [10.917, 0.371, 4.859], [12.629, 12.285, 2.422], [3.198, 1.281, 5.936], [7.809, 9.126, 7.483]]}}, "structure_relaxed_by_dft": {"cubic_cell_side_angstrom": 13.828, "positions_angstrom": {"Ge": [[6.8, 4.851, 0.389], [3.311, 3.486, 6.586], [3.3, 8.999, 7.33], [6.673, 13.705, 10.199], [5.918, 6.254, 11.818], [12.142, 0.206, 1.177], [5.337, 1.71, 1.202], [13.681, 10.009, 0.928], [2.029, 11.644, 12.77], [12.785, 6.989, 13.067], [3.892, 8.912, 10.802], [7.477, 6.648, 8.634], [11.287, 9.307, 1.127], [2.475, 3.241, 3.204], [3.578, 5.831, 9.176], [4.303, 0.279, 11.91], [8.107, 13.177, 6.994], [9.968, 12.722, 9.836], [12.435, 4.415, 11.563], [12.369, 1.143, 6.429], [6.849, 0.356, 3.937], [10.254, 5.314, 9.108], [12.066, 4.533, 5.988], [0.823, 9.645, 5.005], [11.697, 7.685, 4.344], [9.51, 1.968, 5.138], [6.767, 6.908, 3.473], [5.236, 1.851, 5.132], [3.798, 8.662, 3.819], [0.271, 2.245, 1.541], [1.908, 10.9, 2.162], [12.814, 1.251, 9.689], [8.272, 8.299, 5.619], [9.981, 9.656, 8.465]], "S": [[10.42, 3.898, 10.836], [12.507, 9.77, 4.463], [4.62, 6.723, 3.083], [12.205, 5.497, 8.011], [0.048, 2.853, 10.843], [0.608, 7.823, 0.431], [13.769, 0.977, 13.593], [12.012, 2.232, 2.257], [2.487, 12.632, 0.882], [5.435, 4.927, 10.068], [10.126, 12.399, 7.581], [13.748, 11.0, 12.7], [12.332, 4.871, 13.746], [1.573, 1.246, 3.143], [11.988, 13.243, 10.714], [3.804, 10.304, 9.075], [13.741, 13.334, 7.058], [9.969, 11.95, 13.494], [8.129, 1.579, 6.883], [9.47, 7.318, 9.795], [5.999, 12.656, 12.082], [7.956, 5.712, 12.515], [5.734, 13.526, 2.118], [1.62, 11.587, 4.302], [7.084, 2.614, 0.163], [11.255, 1.891, 8.232], [4.784, 5.679, 13.664], [4.575, 9.717, 5.649], [6.411, 12.549, 8.295], [9.513, 10.697, 1.252], [1.71, 7.925, 3.928], [9.195, 10.772, 10.469], [1.087, 9.341, 7.194], [8.721, 0.676, 10.393], [2.414, 13.166, 11.18], [7.664, 8.975, 3.555], [3.516, 9.933, 12.724], [3.632, 1.617, 13.616], [2.362, 4.646, 4.929], [7.129, 6.382, 5.59], [13.545, 2.883, 5.717], [7.794, 5.287, 2.33], [10.05, 4.122, 5.094], [13.158, 6.417, 10.903], [1.438, 4.183, 1.489], [4.138, 6.925, 7.334], [6.048, 8.361, 11.14], [7.519, 12.338, 4.98], [0.822, 0.64, 8.504], [13.107, 5.98, 4.619], [10.329, 7.547, 6.076], [4.031, 10.093, 2.184], [2.369, 4.024, 8.541], [10.06, 0.044, 0.334], [2.542, 7.109, 10.682], [4.791, 3.11, 2.965], [8.34, 1.833, 3.249], [8.447, 4.577, 8.149], [5.124, 1.493, 10.228], [11.027, 8.343, 12.933], [10.815, 7.447, 2.333], [5.547, 3.669, 6.385], [10.996, 0.356, 4.881], [12.756, 12.34, 2.324], [3.271, 1.286, 6.046], [7.818, 9.574, 7.348]]}}, "run_times": ["melt and quench on a learned NEP in LAMMPS, and an anneal on PET-MAD-S 1.6, 6 runs (100 atoms): 1,527 to 1,559 s each on 4 vCPUs (AMD EPYC).", "r²SCAN+rVV10 relaxation in VASP, 6 runs (100 atoms): 281 to 1,225 s each on 16 vCPUs (AMD EPYC, Intel Xeon).", "r²SCAN response to a field in VASP, 4 runs (100 atoms): 1,811 to 2,514 s each on 16 vCPUs (AMD EPYC, Intel Xeon).", "r²SCAN+rVV10 force constants in VASP, 4 runs (100 atoms): 588 to 838 s each on 16 vCPUs (AMD EPYC, Intel Xeon).", "r²SCAN+rVV10 elastic constants in VASP, 6 runs (100 atoms): 612 to 1,192 s each on 16 vCPUs (AMD EPYC, Intel Xeon).", "HSE06 levels in VASP, 4 runs (100 atoms): 140 to 203 s each on 16 vCPUs (AMD EPYC, Intel Xeon).", "r²SCAN optical spectrum in VASP, 4 runs (100 atoms): 380 to 779 s each on 16 vCPUs (AMD EPYC, Intel Xeon)."]}